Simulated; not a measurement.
{"formula": "MnCo2InN", "space_group": "P4/mmm", "property": "magnetic ground state among collinear orders", "method": {"name": "r²SCAN", "program": "dft", "known_error": "On metals of V to Ni other than oxides and halides in our tests, it told rightly whether a magnet has a net moment or is an antiferromagnet in 82 of 96, made strong magnets' net moments 14% too large on average, and gave moments to 13 of 22 that have no magnetic order. Its competing phases and elements may have used any of our builds. Put on one zero, their energies agreed within 0.13 meV per atom in nine of ten, but about one magnetic run in fifty ended in another state."}, "notes": ["The moments are spins alone, and a site's is that within a sphere whose radius is about 0.4 of its atom's shortest bond.", "Moments that are too large can reverse the polarisation's sign, as they do in iron.", "In our tests r²SCAN made most magnetic metals' net moments too large, a few by over half. A weak moment can be several times too large, and even a large one may not be real.", "r²SCAN puts the magnetic metals Cr, Fe and Co too low in energy beside many of their compounds, so this crystal's energy above the hull may be too high."], "caution": "Some of these results are doubtful; see the notes after them.", "structure": {"cell": {"a": 3.886, "c": 3.909}, "sites": [["Mn", "1a", 0, 0, 0], ["Co", "2e", 0, 0.5, 0.5], ["In", "1c", 0.5, 0.5, 0], ["N", "1b", 0, 0, 0.5]], "relaxed_in": "r²SCAN", "starting_structure": "a calculated one from the Alexandria database"}, "values": {"magnetic_order": "ferromagnetic", "kind_of_order_is_decided_in_this_method": false, "net_moment_μB_per_formula_unit": 5.28, "magnetisation_T": 1.04, "site_moments_μB": {"Mn": 2.93, "Co": 1.05, "In": -0.08}, "spin_polarisation_at_fermi_level_percent": -59, "list_of_orders": [{"order": "parallel spins", "energy_meV_per_magnetic_atom": 0}, {"order": "spins opposed in none of the Co–Co pairs at 2.75 Å, half of the Co–Mn pairs at 2.76 Å, none of the bridged Co–Co pairs at 3.89 Å and all of the Mn–Mn pairs at 3.91 Å", "energy_meV_per_magnetic_atom": 22}, {"order": "spins opposed in half of the Co–Co pairs at 2.75 Å, 1/4 of the Co–Mn pairs at 2.76 Å, half of the bridged Co–Co pairs at 3.89 Å and none of the Mn–Mn pairs at 3.91 Å", "energy_meV_per_magnetic_atom": 43}, {"order": "Co opposed to Mn (spins opposed in none of the Co–Co pairs at 2.75 Å, all of the Co–Mn pairs at 2.76 Å, none of the bridged Co–Co pairs at 3.89 Å and none of the Mn–Mn pairs at 3.91 Å)", "energy_meV_per_magnetic_atom": 73}, {"order": "spins opposed in half of the Co–Co pairs at 2.75 Å, half of the Co–Mn pairs at 2.76 Å, all of the bridged Co–Co pairs at 3.89 Å and all of the Mn–Mn pairs at 3.91 Å (1.3 μB on Co)", "energy_meV_per_magnetic_atom": 76}]}, "ground_state": {"method": "r²SCAN", "program": "dft", "energy_above_hull_meV_per_atom": 140}, "notes_on_the_results": {"notes": ["By their coarse meshes of k-points, the list's energies can be several meV off.", "The polarisation is averaged over about 0.1 eV, and is negative since it favours the minority spin.", "The magnetic order is undecided, since the lowest states are too close to rank with confidence. One of them has opposed spins and no net moment, and the values are for another. The pairs that N bridges at over 140° are Co–N–Co at 3.89 Å (180°); and Mn–N–Mn at 3.91 Å (180°).", "This is the lowest state found from 11 collinear starts. The list's distances and energies, per Mn or Co atom, are from rougher runs with fewer k-points, on the structure relaxed from parallel spins. With the two compared states relaxed and with the full k-points, the best other state lies 2.7 meV per Mn or Co atom higher. The list leaves out further states, from +70 up."]}}